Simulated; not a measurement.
{"formula": "FePaF6", "space_group": "Immm", "property": "effective masses", "method": {"name": "r²SCAN+U without spin–orbit coupling or phonons, as the bare bands' conductivity masses, averaged over each edge's carriers at 300 K", "program": "The DFT code and BoltzTraP2 26.3.1"}, "notes": ["A carrier's mass is the harmonic mean over directions.", "The distance to the next band is the least at one k-point, among the states within 0.1 eV of the edge.", "A density-of-states mass is that of one band with both spins which would hold as many carriers.", "The moments are held in their order, which a real crystal may have lost at 300 K. Another order, even of nearly the same energy, can halve or double a heavy mass.", "Values are capped at 50 mₑ. A heavier mass is only rough, and the interpolation's noise can make it far too light.", "These masses can depend strongly on the U, and with the same U two codes differed by a quarter in one of our tests. Real carriers in such a crystal may hop as small polarons, which are left out.", "In reality an actinide's 5f bands are much changed by spin–orbit coupling and by correlation, which are left out, so the figures for any edge that is made of them are only a rough guide.", "Coordinates of k are in the reciprocal axes of the conventional cell.", "The remaining notes are on the crystal's structure and ground state.", "Few compounds of Pa have been made, so a missing competing phase is likelier than usual.", "A partly filled 5f shell has several states in r²SCAN, and a calculation can end in one that is up to 0.1 eV per atom above the lowest, with another gap and another ranking of the magnetic orders.", "r²SCAN puts the filled 5f levels of protactinium too high and the empty ones too low, so the real gap may be much wider than r²SCAN's, as it was by 1.5 to 2 eV in our tests of three dioxides.", "With spin–orbit coupling a gap in r²SCAN+U is usually too narrow, so it needn't be nearer the real one than the gap without.", "r²SCAN+U can choose the wrong magnetic order, or give one to a crystal that really has none.", "With a U, an order of the d orbitals can distort a crystal far more than it really does."], "caution": "Some of these results are doubtful; see the notes after them.", "values": {"electron_mass_mₑ": 6.9, "electron_masses_by_direction_mₑ": {"along b": 5.7, "along a": 5.9, "along c": 11}, "electron_density_of_states_mass_mₑ": 8.9, "effective_density_of_conduction_states_at_300_K_per_cm3": 6.7e+20, "conduction_bottom_at": "zone-boundary point k = (0, 0.5, 0.5)", "distance_to_the_next_conduction_band_of_its_spin_eV": 0.01, "distance_to_the_conduction_bottom_of_the_other_spin_eV": 0.04, "hole_mass_mₑ": "over 50", "hole_masses_by_direction_mₑ": {"along a": "over 50", "along c": "over 50", "along b": "over 50"}, "hole_density_of_states_mass_mₑ": 33, "effective_density_of_valence_states_at_300_K_per_cm3": 4.8e+21, "valence_top_at": "zone-boundary point k = (0.5, 0.5, 0.5)", "distance_to_the_next_valence_band_of_its_spin_eV": "over 3", "distance_to_the_valence_top_of_the_other_spin_eV": 1.35}, "structure": {"cell": {"a": 5.952, "b": 6.096, "c": 8.567}, "sites": [["Fe", "2a", 0, 0, 0], ["Pa", "2c", 0.5, 0.5, 0], ["F", "4i", 0, 0, 0.2444], ["F", "8n", 0.2381, 0.2439, 0]], "relaxed_in": "r²SCAN+U (U = 2.5 eV on Fe)", "starting_structure": "a guess, made by putting other elements into a known structure and scaling its cell"}, "ground_state": {"method": "r²SCAN+U", "program": "dft", "energy_above_hull_meV_per_atom": 65, "magnetic_order": "ferromagnetic"}, "notes_on_the_results": {"notes": ["The valence band comes within 0.02 eV of its top at the zone-boundary point k = (0, 0.5, 0.5) too.", "Holes, whose edge lies at the zone-boundary point k = (0.5, 0.5, 0.5): 330 mₑ along a, 370 along c and 390 along b, with a harmonic mean of 360. Their band comes within 0.02 eV of that edge at the zone-boundary point k = (0, 0.5, 0.5), where the gap counts as direct. Their density-of-states mass, that of one band with both spins which would hold as many carriers as all their valleys do, is 33.1 mₑ. At the edge's own wavevector, the next band of its spin lies 3.49 eV lower. Among the states within 0.1 eV of the edge, that vertical distance falls to about 3.33 eV. The other spin's edge lies about 1.35 eV lower.", "HSE06 puts the conduction bottom at Γ, so the electrons' masses may differ from these.", "The gap of these bands, 1.73 eV, is well under HSE06's, 3.59, so their edges may be other states than the real ones, or have other shapes.", "The remaining notes are on the crystal's structure and ground state.", "The crystal's relaxation began in space group Fm-3m with 8 atoms in the primitive cell, and didn't keep that symmetry.", "The lowest calculated mixture of competing phases rests on the fitted energy of Fe, with which that metal's compounds are usually off by 0.1 eV for each of its atoms, and seldom by over 0.3. Alloys and other metal-rich compounds of Fe are left out in r²SCAN+U, and one of them might lower the mixture.", "The ground state's moments on protactinium are the spins alone, without the orbital moments that spin–orbit coupling brings. The real moments on protactinium, and their order, may be quite different, or they may vanish."], "on_the_method": {"known_error": "We have no test on magnets or on bands as narrow as its electrons' and holes', whose masses depend strongly on the functional and the U, and whose real carriers often hop as small polarons."}}, "run_times": {"this_property": ["r²SCAN+U single point with band energies, 4 runs (8 atoms, 288 k-points, spin-polarised): from 13 s to 1.8 min (both of those: bands at 320 k-points) on 16 vCPUs, summing to 2.9 min.", "r²SCAN+U single point with band energies (8 atoms, 288 k-points, bands at 1 k-point, spin-polarised): 43 s on 4 vCPUs (Intel Xeon).", "BoltzTraP2, band interpolation and Boltzmann transport (8 atoms, 13 bands, 314 irreducible k-points): 17 s on 4 vCPUs (Intel Xeon).", "Together these used 51 vCPU-minutes."]}}